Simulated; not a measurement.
{"formula": "Li7NpO6", "space_group": "R3", "property": "magnetic ground state among collinear orders", "method": {"name": "r²SCAN+U (U = 1 eV on Np)", "program": "dft", "known_error": "Our tests don't give its error for the magnetic order of a compound of Np or Pu, and it can choose the wrong order, or give one to a crystal that really has none."}, "notes": ["The moments are spins alone, and a site's is that within a sphere whose radius is about 0.4 of its atom's shortest bond.", "A label such as O1 counts that element's sites, in the structure's order.", "The values with spin–orbit coupling rest on a further run, with no atom moved and the spins started along c. All the others leave it out. A small change in an actinide's spin doesn't show that the coupling matters little.", "The moments on neptunium are the spins alone, without the orbital moment, which opposes the spin and is usually as large or larger. The real moments on neptunium, and their order, may be quite different, or they may vanish.", "With spin–orbit coupling a gap in r²SCAN+U is usually too narrow, so it needn't be nearer the real one than the gap without."], "caution": "Some of these results are doubtful; see the notes after them.", "values": {"magnetic_order": "ferromagnetic", "kind_of_order_is_decided_in_this_method": false, "net_moment_μB_per_formula_unit": 2.0, "magnetisation_T": 0.17, "site_moments_μB": {"Np": 1.84, "O1": -0.04, "O2": -0.04}, "with_spin_orbit": {"sizes_of_spin_moments_μB": {"Np": 1.74}, "net_spin_moment_μB_per_formula_unit": 1.92}, "without_it_on_the_same_k_points": {"sizes_of_spin_moments_μB": {"Np": 1.84}, "net_spin_moment_μB_per_formula_unit": 2.0}, "list_of_orders": [{"order": "parallel spins", "energy_meV_per_magnetic_atom": 0}, {"order": "spins opposed in 2/3 of the Np–Np pairs at 5.61 Å and 1/3 at 6.11 Å", "energy_meV_per_magnetic_atom": 0.2}, {"order": "spins opposed in none of the Np–Np pairs at 5.61 Å and all at 6.11 Å", "energy_meV_per_magnetic_atom": 0.2}, {"order": "spins opposed in 2/3 of the Np–Np pairs at 5.61 Å and 2/3 at 6.11 Å", "energy_meV_per_magnetic_atom": 0.2}]}, "structure": {"cell": {"a": 5.612, "c": 15.523}, "sites": [["Li", "3a", 0, 0, 0], ["Li", "9b", 0.003, 0.3867, 0.4732], ["Li", "9b", 0.0134, 0.7259, 0.567], ["Np", "3a", 0, 0, 0.3551], ["O", "9b", 0.0432, 0.6773, 0.1081], ["O", "9b", 0.046, 0.3429, 0.9355]], "relaxed_in": "r²SCAN+U (U = 1 eV on Np)", "starting_structure": "a calculated one from the Alexandria database"}, "ground_state": {"method": "r²SCAN+U", "program": "dft", "energy_above_hull_meV_per_atom": 37}, "notes_on_the_results": {"notes": ["By their coarse meshes of k-points, the list's energies can be several meV off.", "The lowest orders that were compared lie within 1 meV per magnetic atom of each other, so in this method the crystal would order only below about 10 K, if at all, unless other pairs of spins couple more strongly.", "The magnetic order is undecided, since the lowest states are too close to rank with confidence. One of them has opposed spins and no net moment, and the values are for another.", "This is the lowest state found from five collinear starts. The list's distances and energies, per Np, are from rougher runs with fewer k-points, on the structure relaxed from parallel spins. With the full k-points, and relaxed only where that promised a gain, the best other state lies 0.2 meV per Np higher. The gap depends on the order: in r²SCAN+U and on the same k-points, another state, with opposed spins and no net moment, has a gap that is 0.06 eV wider. The list leaves out the state without moments, which lies at +646.", "The electrons with a U may settle in several states, and this is the lowest that a search found in this cell."]}}